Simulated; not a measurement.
{"formula": "Cu5InGe", "space_group": "P4/mmm", "property": "Bader charges", "method": {"name": "r²SCAN, with Bader's analysis of the density", "program": "our DFT code", "known_error": "In our tests on over 100 crystals, our DFT code's and VASP's mean charges of an element differed by 0.01 e in the median, and by about 0.3 e at most, in perchlorates, where our DFT code's match a calculation with all the electrons."}, "notes": ["A Bader charge is not an oxidation state: in a salt it's usually smaller, and in an alloy it also counts how the atoms share the space.", "Our own script averages the atoms' charges, and gives any maximum of the density on a bond between two like atoms of a non-metal or metalloid to those atoms.", "Electrons between the atoms, as in an electride, count as an atom's unless the density has a maximum there."], "structure": {"cell": {"a": 3.992, "c": 6.255}, "sites": [["Cu", "1a", 0, 0, 0], ["Cu", "4i", 0, 0.5, 0.2833], ["In", "1c", 0.5, 0.5, 0], ["Ge", "1b", 0, 0, 0.5]], "relaxed_in": "r²SCAN", "starting_structure": "a calculated one from the Alexandria database"}, "values": {"mean_charges_e": {"Cu": -0.03, "In": 0.29, "Ge": -0.14}, "mean_basin_volumes_Å3": {"Cu": 13.4, "In": 17.0, "Ge": 15.6}}, "ground_state": {"method": "r²SCAN", "program": "our DFT code", "energy_above_hull_meV_per_atom": 92, "magnetic_order": "none"}, "run_times": {"this_property": ["Our DFT code, r²SCAN single point with Bader charges (7 atoms, 968 k-points): 26 s on 4 vCPUs (Intel Xeon)."]}}